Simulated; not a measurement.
{"formula": "Sb", "space_group": "R-3m", "property": "dilute substitutional solute", "of": {"solute": "Nb"}, "method": {"name": "r²SCAN+rVV10 supercell, relaxed in a fixed cell and corrected for its strain", "program": "dft", "known_error": "In pure non-magnetic metals, plain r²SCAN missed 22 measured heats of solution by 0.13 eV on average and up to 0.5, 32 changes of volume by 0.6 Å³ and up to 3.8, with transition metals' the worst, and 18 bindings with a vacancy by 0.07 eV and up to 0.2, and all three heats at saturation were 0.3 to 0.7 eV too high."}, "notes": ["One atom of Nb took the place of one of Sb in a supercell of 50 atoms that repeats every 11.3 Å, and the atoms were relaxed in the fixed cell.", "No site between the atoms was calculated. Each relaxation kept its starting symmetry, so a lower form with less would have been missed. Zero-point motion and the entropy of vibrations are left out.", "The values leave out spin–orbit coupling."], "structure": {"cell": {"a": 4.327, "c": 11.343}, "sites": [["Sb", "6c", 0, 0, 0.2332]], "relaxed_in": "r²SCAN+rVV10", "starting_structure": "a measured one from the Crystallography Open Database"}, "values": {"replaces": "Sb", "heat_of_solution_from_its_element_eV": 1.54, "heat_of_solution_at_saturation_eV": 2.57, "change_of_volume_Å3_per_solute_atom": -16.0, "solute_moment_μB": 1.7}, "ground_state": {"method": "r²SCAN+rVV10", "program": "dft", "energy_above_hull_meV_per_atom": 0, "magnetic_order": "none"}, "notes_on_the_results": {"notes": ["Its heat of solution is 1.54 eV, counted from bcc Nb (space group Im-3m). At saturation the heat is 2.57 eV, with a chemical potential, counted from the element at 0 K, of −1.03 eV for Nb, in equilibrium with solid NbSb₂ from the Materials Project. The higher that is, the less dissolves.", "Relaxing moves the nearest atoms: 6 Sb by 0.09 to 0.26 Å inwards. By the cell's stress and the host's bulk modulus, each atom of Nb would shrink the crystal by 16.0 Å³, or 52% of a mean atom's volume. For the fixed cell's strain, 0.02 eV has been taken off its energy there. The Nb has a moment of 1.66 μB. A real solute's may fluctuate or be screened, which this calculation can't show, and its size and heat depend on it.", "The whole cell has a net moment of 2.8 μB."]}, "run_times": {"this_property": ["Choice of a supercell: 4 s on 16 vCPUs (Intel Xeon).", "r²SCAN+rVV10 single point, 3 runs (2 atoms, 3,125 k-points): 6 to 8 s each on 4 vCPUs (Intel Xeon), summing to 21 s.", "r²SCAN+rVV10 single point, 2 runs (50 atoms, spin-polarised): 67 s (3×3×3 k-mesh) and 3.0 min (5×5×5 k-mesh) on 16 vCPUs (AMD EPYC).", "r²SCAN+rVV10 relaxation in a fixed cell, 3 runs (50 atoms, 3×3×3 k-mesh): from 80 s (5 steps) to 2.4 min (spin-polarised, 6 steps) on 16 vCPUs (AMD EPYC), summing to 5.4 min.", "Together these used 2.6 vCPU-hours.", "Its runs, timed or not, include those on the perfect crystal, but not any shared ones behind its elements' energies and its competing phases."]}}